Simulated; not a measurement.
{"formula": "AlCrAsO6", "space_group": "P-31c", "property": "electric field gradients and quadrupole couplings", "method": {"name": "r²SCAN+U (U = 1 eV on Cr)", "program": "dft", "known_error": "In our tests on 74 crystals, none a known magnet or with a U, 83 quadrupole couplings lay typically 10% from the measured ones, but small ones can be far off, and in four salts with nearly degenerate d orbitals Fe's Mössbauer splittings were mostly 1.6 to 3 times too large."}, "notes": ["The gradients are for atoms at rest. Vzz is the tensor's principal value of largest size. A coupling is the size of eQVzz/h, for the isotope's tabulated quadrupole moment Q (Stone, IAEA, INDC(NDS)-0833, 2021).", "The gradients are those of the magnetic state, whose order, uneven filling of the orbitals or slight distortion can give a site a gradient or an asymmetry that the structure's symmetry forbids. Where it makes a site's atoms differ, the largest is given. An NQR line leaves out the hyperfine field of that order, which would split it.", "The remaining notes are on the crystal's structure and ground state.", "r²SCAN+U can choose the wrong magnetic order, or give one to a crystal that really has none."], "caution": "Some of these results are doubtful; see the notes after them.", "structure": {"cell": {"a": 4.753, "c": 8.381}, "sites": [["Al", "2c", "1/3", "2/3", 0.25], ["Cr", "2b", 0, 0, 0], ["As", "2d", "2/3", "1/3", 0.25], ["O", "12i", 0.0081, 0.3466, 0.6314]], "relaxed_in": "r²SCAN+U (U = 1 eV on Cr)", "starting_structure": "a calculated one from the Alexandria database"}, "values": {"sites": {"Al": {"Vzz_1e21_V_per_m2": 0.69, "asymmetry": 0.0, "isotope": "27Al", "quadrupole_coupling_size_MHz": 2.44, "highest_NQR_line_MHz": 0.733}, "Cr": {"Vzz_1e21_V_per_m2": 2.71, "asymmetry": 0.0, "isotope": "53Cr", "quadrupole_coupling_size_MHz": 9.83, "highest_NQR_line_MHz": 4.91}, "As": {"Vzz_1e21_V_per_m2": 1.04, "asymmetry": 0.0, "Vzz_axis": "along c", "isotope": "75As", "quadrupole_coupling_size_MHz": 7.83, "highest_NQR_line_MHz": 3.92}, "O": {"Vzz_1e21_V_per_m2": 9.36, "asymmetry": 0.62, "isotope": "17O", "quadrupole_coupling_size_MHz": 5.8, "highest_NQR_line_MHz": 1.63}}}, "ground_state": {"method": "r²SCAN+U", "program": "dft", "energy_above_hull_meV_per_atom": 98, "magnetic_order": "ferromagnetic"}, "notes_on_the_results": {"notes": ["By Löwdin's projections, As's p orbital along the axis of Vzz holds 0.66 electrons, and the two across it 0.66 each on average. These counts move charge from anions to cations, so they compare only between sites with like neighbours, and to about 0.03 electron. In our tests an imbalance of under 0.2 electron followed the gradient poorly.", "At Al, Cr and O, a coarser mesh of k-points may change the gradient by up to a quarter, or by 0.04 × 10²¹ V/m² where it is small.", "The remaining notes are on the crystal's structure and ground state.", "The Cr ions lie on a symmetry axis and, by a rough count from the net moment, may have their d level partly filled, and no run started from a Jahn–Teller distortion that alternates from ion to ion. So r²SCAN+U could have missed a gap that needs such a distortion, or an order of the orbitals or charges.", "The electrons with a U may settle in several states, and this is the lowest that a search found in this cell.", "The crystal comes out as a metal with its U, which suits insulators: a U favours moments, and an order of charges or orbitals that would open a gap can be missed."]}, "run_times": {"this_property": ["r²SCAN+U single point with electric field gradients, 2 runs (18 atoms, spin-polarised): 21 s (600 k-points) and 43 s (1,296 k-points) on 16 vCPUs (AMD EPYC).", "r²SCAN+U single point (18 atoms, 768 k-points, spin-polarised): 37 s on 16 vCPUs (AMD EPYC).", "Together these used 27 vCPU-minutes."]}}